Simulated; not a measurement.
{"formula": "YAgHg2F8", "space_group": "I422", "property": "electric field gradients and quadrupole couplings", "method": {"name": "r²SCAN", "program": "dft", "known_error": "These runs use's own PAW data, which differ from the ground state's."}, "notes": ["The gradients are for atoms at rest. Vzz is the tensor's principal value of largest size. A coupling is the size of eQVzz/h, for the isotope's tabulated quadrupole moment Q (Stone, IAEA, INDC(NDS)-0833, 2021).", "Spin–orbit coupling is left out, which can move the gradients at and beside Hg. In our tests it moved some heavy elements' by next to nothing, and Bi's in Bi₂Se₃ by over half.", "We haven't compared a gradient at Hg with measurement, so the known error doesn't cover it.", "The remaining notes are on the crystal's structure and ground state.", "r²SCAN puts Cu's and Ag's filled d levels too high, so such a compound's gap is typically 1 to 2 eV too narrow, and can close.", "With spin–orbit coupling a gap in r²SCAN is usually too narrow, so it needn't be nearer the real one than the gap without."], "values": {"sites": {"Ag": {"Vzz_1e21_V_per_m2": 2.21, "asymmetry": 0.0}, "Y": {"Vzz_1e21_V_per_m2": -0.87, "asymmetry": 0.0}, "Hg": {"Vzz_1e21_V_per_m2": 18.2, "asymmetry": 0.54, "Vzz_axis": "at right angles to c", "isotope": "201Hg", "quadrupole_coupling_size_MHz": 170, "highest_NQR_line_MHz": 89.0}, "F": {"Vzz_1e21_V_per_m2": 4.19, "asymmetry": 0.55}}}, "structure": {"cell": {"a": 5.611, "c": 10.94}, "sites": [["Ag", "2a", 0, 0, 0], ["Y", "2b", 0, 0, 0.5], ["Hg", "4d", 0, 0.5, 0.25], ["F", "16k", 0.2115, 0.2537, 0.6224]], "relaxed_in": "r²SCAN", "starting_structure": "a calculated one, made by putting other elements into a structure from the Materials Project or the Crystallography Open Database and relaxing it with the learned potential PET-OMat"}, "ground_state": {"method": "r²SCAN", "program": "dft", "energy_above_hull_meV_per_atom": 24, "magnetic_order": "none"}, "run_times": {"this_property": ["r²SCAN single point with electric field gradients (12 atoms, 245 k-points): 25 s on 4 vCPUs (Intel Xeon)."]}}